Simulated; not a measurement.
{"formula": "K3MnCrO8", "space_group": "R3m", "property": "point defect", "of": {"defect": "Co on Mn's site"}, "method": {"name": "r²SCAN supercell at one k-point, searched from several starting structures in PBEsol, corrected for its size, and set against HSE06's band edges", "program": "VASP 6.6.1, with our DFT code for the band edges and the permittivity, and pydefect 0.10.1 for the correction", "known_error": "Twenty-nine levels of Ti to Cu, nearly all in tetrahedral semiconductors, were 0.2 eV from measured ones on average, but both in gaps of over 3.5 eV were 0.8 too high; formation energies were 0.5 eV off for Schottky and Frenkel pairs, nearly all in halides, and a like calculation of neutral oxygen vacancies was 0.8 eV off."}, "notes": ["Charges from 0 to −4 were calculated, in a supercell of 52 atoms whose images lie 9.7 Å apart. There, at one mean-value k-point, away from Γ, VASP relaxed 24 defect structures with PBEsol, and then, with r²SCAN, the best at each charge that the defect held. A relaxation stops, often at its first step in the second functional, once it is predicted to gain under 4 meV more in the first or 8 meV in the second, and that gain is counted. One that runs out of steps may have up to 50 meV left. The size correction (after Kumagai and Oba) uses a static permittivity of 5.7 to 8.5 by axis.", "Only the nearest neighbours are listed, so longer bonds may be left out."], "caution": "Some of these results are doubtful; see the notes after them.", "values": {"stable_charges": null, "transition_levels": null, "formation_energy_with_fermi_level_at_valence_band_top_eV": null, "formation_energy_with_fermi_level_in_mid_gap_eV": null}, "structure": {"cell": {"a": 5.755, "c": 21.16}, "sites": [["K", "3a", 0, 0, 0], ["K", "3a", 0, 0, 0.1935], ["K", "3a", 0, 0, 0.4054], ["Mn", "3a", 0, 0, 0.6066], ["Cr", "3a", 0, 0, 0.7921], ["O", "3a", 0, 0, 0.5316], ["O", "3a", 0, 0, 0.8696], ["O", "9b", 0.1547, 0.8453, 0.7653], ["O", "9b", 0.1821, 0.8179, 0.2984]], "relaxed_in": "r²SCAN", "starting_structure": "a calculated one from the Materials Project"}, "ground_state": {"method": "r²SCAN", "program": "our DFT code", "energy_above_hull_meV_per_atom": 8, "magnetic_order": "none"}, "notes_on_the_results": {"notes": ["The band edges are HSE06's, by our DFT code, 2.1 eV apart. Aligned by the mean electrostatic potential, HSE06's valence-band top lies 0.64 eV below r²SCAN's, and its conduction-band bottom 0.37 eV above r²SCAN's, whose gap is 1.04 eV with the supercell's settings. Unless it is said below, a deep level stays put while those edges move, so its depth changes by that edge's shift.", "The defect's levels aren't settled, since at a charge of −2 a run didn't finish or didn't settle.", "The study goes on without counting those runs of the defect, so none of the numbers below is settled. As the Fermi level rises through the gap, the defect's charge goes from 0 to −1. (0/−1) lies 1.49 eV above the valence-band top and 0.56 eV below the conduction-band bottom.", "At a charge of −1, with one unpaired electron and 44% of the atoms' spin on one Co, it has 4 O at 1.64 Å, where Mn had 4 O at 1.60 Å. At a charge of 0, with two unpaired electrons and 46% of the atoms' spin on one Co, it has 4 O at 1.63 Å, where Mn had 4 O at 1.60 Å.", "Formation energy, not settled: 2.72 eV with the Fermi level in mid-gap (2.72 eV at the valence-band top and 2.17 eV at the conduction-band bottom), with chemical potentials, counted from the elements at 0 K, of −3.76 eV for Co and −6.05 eV for Mn, in equilibrium with solid KMn₈O₁₆ from the Materials Project, solid K₃Mn₂O₈ from the Materials Project and solid KCoMn₂O₆ from our own calculations. By these energies the crystal can't form from O₂ at 1000 K and 1 bar (−1.10 eV for O), so, of the growths that its competing phases allow, the one that needs the least of that gas is taken, whether or not it is the best. These energies put the crystal 6 meV per atom above its competing phases of other formulas, which is within the functional's error, so it is taken as level with them, which narrows the chemical potentials' range or fixes them.", "At a charge of −1 the defect can capture a hole from the valence-band top, which frees 1.49 eV. Its luminescence isn't settled, since its levels aren't, so these numbers are only for information. The atoms then move, by 1.7 amu^½ Å in mass-weighted distance, and give 0.41 eV to phonons, so the emission peaks at 1.09 eV. Of that relaxation, 0.29 eV is the correction for the cell's size, mostly for the ions' polarisation beyond it. The motion and its forces are only those within the cell. By the forces that set off that motion, the phonons' mean energy is 47 meV, and so the Huang–Rhys factor is 8.6. That makes the band 0.33 eV wide at half its height in the cold, and 0.38 eV at 300 K. The two states' parabolas cross 0.72 eV up, which is the classical barrier to capture without light. Any error in HSE06's gap passes into these energies.", "At a charge of −2 and −3 at least one starting structure didn't settle, or rearranged the whole cell, and is left out. Where Co has a partly filled d or f shell, its levels are less sure, since r²SCAN misplaces such a shell. The spin isn't settled, since with three unpaired electrons the charge of −1 lies only about 0.12 eV higher than with one. At a charge of −2 a state with two unpaired electrons lay lowest in PBEsol, but had some of its charge in a band. So the one that was kept, with no unpaired electrons, may be an excited state, and that charge more stable than it seems. No run was made at a positive charge, since the search stops where PBEsol shows no level of the defect's own for more holes, so such a state isn't ruled out. Not every starting structure settled in the search for a distortion that traps a hole at a charge of −2, so a lower state at a charge of −1 may have been missed.", "The remaining notes are on the crystal's structure and ground state.", "At its size, the gap in r²SCAN is typically 20 to 40% too narrow, by our tests, and can be under half the real one."]}, "run_times": {"this_property": ["Our DFT code, r²SCAN single point (13 atoms, 4×4×4 k-mesh): 12 s on 4 vCPUs (Intel Xeon).", "Our DFT code, HSE06 single point with band energies (13 atoms, 108 k-points, bands at 2 k-points): 93 s on 16 vCPUs (Intel Xeon).", "Our DFT code, r²SCAN single point with band energies (13 atoms, 108 k-points, bands at 4 k-points): 18 s on 4 vCPUs (Intel Xeon).", "Our DFT code, r²SCAN DFPT Γ-point phonons, permittivity and Born charges with their ground state (13 atoms, 128 k-points, further k-points of its own for the field's response): 52 s on 16 vCPUs (AMD EPYC).", "pydefect, finite-size charge corrections, 21 runs: 2 to 3 s each on 4 vCPUs, summing to 45 s.", "Its runs, timed or not, include those on the perfect crystal, and any on an element, but not those behind its hull of competing phases."]}}